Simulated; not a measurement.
{"formula": "Mg4ZnO5", "space_group": "C2/m", "property": "phonon spectrum", "method": {"name": "harmonic phonons by finite displacements in r²SCAN", "program": "The DFT code for the forces and phonopy 4.13 for the interpolation, with our own scripts for the force constants and sums", "known_error": "In our tests of r²SCAN on insulators without moments, the highest optical frequency at Γ, without any longitudinal shift, was typically 1.3% from the measured one (91 crystals) and the entropy at 298 K 1.2% (62), with nine in ten within about 6 and 4%, but one soft polar mode was 30% too low."}, "notes": ["The force constants are from frozen waves at 14 distinct wavevectors, on a superlattice that is at least 11 Å across.", "The LO–TO splitting is from Born charges and ε∞ found by perturbation theory with r²SCAN.", "The optical frequencies at Γ are without the shift of the longitudinal modes.", "The sums over the modes are given whether or not the crystal survives to each temperature, and leave out anharmonicity and thermal expansion.", "An instability between the calculated wavevectors could be missed, as could a weak one to a uniform strain.", "The Debye temperature is that of a Debye spectrum with the same mean frequency, and can lie far from the usual one, which rests on the sound waves.", "The dispersion's lines are in the reciprocal axes of the conventional cell, and run from Γ up to the wave that doubles the primitive cell. A point with * is interpolated, which is least sure for the lowest branches, and can make a real mode imaginary. At ζ = 0 the longitudinal modes have their shift for that direction.", "Wavevectors q are in the reciprocal axes of the conventional cell.", "The remaining notes are on the crystal's structure and ground state.", "The gap in r²SCAN is typically 20 to 30% too narrow, by our tests."], "values": {"has_imaginary_modes": false, "highest_frequency_cm-1": 693, "optical_frequencies_at_gamma_cm-1": [150, 199, 218, 247, 266, 270, 281, 321, 353, 362, 366, 368, 379, 386, 392, 401, 404, 405, 414, 421, 435, 442, 486, 548, 551, 573, 598], "highest_longitudinal_frequency_at_gamma_cm-1": 693, "frequencies_at_zone_boundary_cm-1": {"q = (0, 0, 1/2)": [110, 120, 142, 145, 175, 202, 237, 254, 270, 276, 288, 339, 341, 363, 364, 370, 383, 393, 394, 399, 400, 426, 474, 481, 508, 523, 525, 572, 644, 676], "q = (1, 0, 1/2)": [118, 148, 162, 182, 194, 212, 249, 262, 269, 274, 300, 304, 338, 344, 346, 352, 373, 398, 402, 408, 416, 416, 427, 433, 504, 545, 570, 575, 636, 665], "q = (1, 0, 0)": [122, 153, 173, 195, 196, 217, 224, 243, 258, 274, 320, 335, 339, 345, 348, 374, 381, 383, 392, 395, 401, 408, 420, 437, 438, 540, 601, 629, 630, 652], "q = (1/2, 1/2, 1/2)": [156, 170, 197, 273, 275, 298, 302, 307, 308, 336, 342, 342, 351, 391, 400, 408, 408, 417, 420, 427, 437, 447, 461, 469, 507, 519, 531, 552, 566, 572], "q = (1/2, 1/2, 0)": [157, 169, 195, 265, 280, 291, 291, 293, 316, 340, 356, 359, 373, 383, 396, 404, 417, 420, 432, 434, 437, 440, 454, 458, 466, 530, 537, 541, 572, 583]}, "dispersion_cm-1": {"(ζ, 0, 0)": {"ζ = 0": [0, 0, 0, 150, 207, 219, 247, 266, 270, 281, 321, 353, 365, 366, 379, 382, 386, 399, 401, 405, 414, 418, 435, 441, 486, 547, 551, 573, 598, 691], "ζ = 1/2": [94, 94, 153, 156, 203, 214, 230, 261, 264, 273, 295, 345, 347, 358, 360, 382, 387, 389, 392, 393, 417, 428, 438, 444, 452, 542, 569, 588, 629, 678], "ζ = 1": [122, 153, 173, 195, 196, 217, 224, 243, 258, 274, 320, 335, 339, 345, 348, 374, 381, 383, 392, 395, 401, 408, 420, 437, 438, 540, 601, 629, 630, 652]}, "(0, ζ, 0)": {"ζ = 0": [0, 0, 0, 159, 199, 218, 247, 268, 270, 281, 321, 353, 362, 368, 371, 386, 392, 394, 404, 405, 414, 421, 435, 442, 486, 548, 551, 573, 598, 686], "ζ = 1/2": [157, 170, 195, 268, 281, 292, 307, 308, 314, 317, 347, 350, 369, 380, 399, 405, 411, 415, 422, 431, 451, 455, 456, 463, 475, 532, 533, 552, 560, 579], "ζ = 1": [122, 153, 173, 195, 196, 217, 224, 243, 258, 274, 320, 335, 339, 345, 348, 374, 381, 383, 392, 395, 401, 408, 420, 437, 438, 540, 601, 629, 630, 652]}, "(0, 0, ζ)": {"ζ = 0": [0, 0, 0, 150, 200, 226, 247, 266, 270, 281, 321, 353, 362, 366, 377, 379, 386, 401, 404, 405, 414, 420, 435, 442, 486, 547, 551, 570, 598, 693], "ζ = 1/4*": [69, 70, 113, 149, 179, 220, 224, 271, 274, 284, 313, 345, 346, 365, 368, 369, 385, 397, 400, 403, 403, 422, 438, 484, 501, 521, 548, 567, 623, 687], "ζ = 1/2": [110, 120, 142, 145, 175, 202, 237, 254, 270, 276, 288, 339, 341, 363, 364, 370, 383, 393, 394, 399, 400, 426, 474, 481, 508, 523, 525, 572, 644, 676]}}, "density_of_states": {"bin_width_cm-1": 40, "percent_of_modes": [0, 0, 1, 5, 5, 4, 8, 8, 10, 15, 17, 8, 3, 6, 5, 3, 2, 0]}, "mean_frequency_cm-1": 375, "mean_frequency_by_element_cm-1": {"Mg": 347, "Zn": 182, "O": 435}, "debye_temperature_of_the_mean_frequency_K": 719, "widest_gap_cm-1": 0, "zero_point_energy_meV_per_atom": 69.7, "vibrational_free_energy_meV_per_atom": {"50 K": 70, "100 K": 69, "200 K": 64, "298 K": 51, "600 K": -22, "1000 K": -175}, "vibrational_entropy_J_per_K_mol_atoms": {"50 K": 0.3, "100 K": 2.1, "200 K": 8.6, "298 K": 15.3, "600 K": 30.3, "1000 K": 42.4}, "isochoric_heat_capacity_J_per_K_mol_atoms": {"50 K": 0.9, "100 K": 5.1, "200 K": 14.2, "298 K": 18.9, "600 K": 23.2, "1000 K": 24.3}, "isochoric_specific_heat_at_298_K_J_per_g_K": 0.779, "mean_on_site_force_constant_N_per_m": {"Mg": 187, "Zn": 149, "O": 189}, "rms_displacement_along_one_axis_at_298_K_Å": {"Mg": 0.064, "Zn": 0.068, "O": 0.065}, "rms_displacement_along_one_axis_at_0_K_Å": {"Mg": 0.047, "Zn": 0.04, "O": 0.051}, "rms_displacement_by_axis_at_298_K_Å": {"Mg": {"a": 0.064, "b": 0.064, "c": 0.064}, "Zn": {"a": 0.068, "b": 0.07, "c": 0.068}, "O": {"a": 0.065, "b": 0.065, "c": 0.065}}}, "structure": {"cell": {"a": 9.89, "b": 2.984, "c": 7.304, "beta": 119.53}, "sites": [["Mg", "4i", 0.2017, 0, 0.7996], ["Mg", "4i", 0.4016, 0, 0.602], ["Zn", "2a", 0, 0, 0], ["O", "2c", 0, 0, 0.5], ["O", "4i", 0.2013, 0, 0.303], ["O", "4i", 0.3974, 0, 0.1022]], "relaxed_in": "r²SCAN", "starting_structure": "a calculated one from the Alexandria database"}, "ground_state": {"method": "r²SCAN", "program": "dft", "energy_above_hull_meV_per_atom": 18, "magnetic_order": "none"}, "notes_on_the_results": {"notes": ["The zone's boundary is listed only where a wave doubles the cell. The softest mode there has 84% of its kinetic energy on Zn, and moves the atoms mostly along b. Zn moves furthest.", "The spectrum has no gap wider than 6 cm⁻¹."]}, "run_times": {"this_property": ["r²SCAN single point, 25 runs (10 atoms, 192 k-points): 11 to 24 s each on 4 vCPUs (AMD EPYC), summing to 8.2 min.", "r²SCAN single point, 162 runs: from 10 s (20 atoms, 96 k-points) to 40 s (40 atoms, 48 k-points) on 16 vCPUs (AMD EPYC), summing to 49 min.", "r²SCAN DFPT permittivity and Born charges with their ground state (10 atoms, 108 k-points, further k-points of its own for the field's response): 9 s on 16 vCPUs (AMD EPYC).", "phonopy, phonon spectrum and thermal properties from given force constants (10 atoms): 7 s on 4 vCPUs (AMD EPYC).", "phonopy, phonon density of states from given force constants (10 atoms): 4 s on 4 vCPUs (AMD EPYC).", "phonopy, phonon dispersion from given force constants (10 atoms): 2 s on 4 vCPUs (AMD EPYC).", "Together these used 14 vCPU-hours."]}}